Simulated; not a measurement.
{"what": "The least recoil energy that knocks NH off a surface, as in sputtering and in the ion step of plasma atomic layer etching", "surface": "β-Si₃N₄(0001) with 6.0 OH and 6.0 NH per nm²", "kick": "It's given to the group NH, led by its N, along the outward normal. All its atoms get the same velocity, whereas a real collision usually hits one. Of a recoil of the N alone, only 93% would be the motion of the group as a whole, so its threshold could be quite different.", "series": "Other records change the material, its ending, the modifier, its coverage, the kicked atoms or the angle.", "method": "Born–Oppenheimer molecular dynamics in plane-wave PAW DFT, with r²SCAN in VASP, a cutoff of 400 eV and no dipole correction. It has Γ alone, Gaussian smearing of 0.08 eV, whose free energy it follows, and the PAW files H, N, O and Si.", "search": "The kicked atoms are given one common velocity, and the rest start still, at 0 K. Velocity Verlet moves them on VASP's forces, with no thermostat and a time step that keeps each move under about 0.1 Å. As bonds stretch, the electrons are solved again from spin-polarised starts, and a lower state is taken. A trial near the threshold then goes back to about where that state became the lower. The energy that it still gains is added to the outward motion of the kicked atoms and their ligands. A trial ends once the leading atom has turned back, or has come clear, with whatever it carries, by 2.5 Å more than the covalent radii's sum and at least 4 Å, or by 0.8 Å less once it's over the whole slab and pulled by under 0.2 eV/Å. One that does neither in 1.6 ps or 700 steps, or that nears the slab's next image, counts as not leaving. One that is clear counts as leaving if it has energy to spare. That is its kinetic energy along the normal, less the binding that remains and the numerical drift of the total energy, of which a hot molecule, or one with atoms that weren't kicked, is charged only its rise's share. The binding comes from the slab and the fragment calculated apart, each neutral and as it stands. Kicks are tried until one that takes it off and one that doesn't lie within 6%. That assumes that a stronger kick never does less, which can fail where the atom runs into others or can take them with it. Where that seemed likely, a weaker kick was tried too.", "limits": "This is one site and one direction, and counts only the first flight. What leaves is taken to be neutral, and the electrons stay in their lowest state that was found. Their total spin is free to change, which a real flight may be too quick for, and would then cost more. There are no vibrations, which would spread the threshold, and no spin–orbit coupling, which would lower it for a heavy open-shell atom. It isn't the ion energy at which sputtering begins, since an ion passes on only part of its energy, and that has to be turned outwards.", "check_against_measurements": "Three thresholds in r²SCAN were checked against electron-beam damage. A threshold's largest part is the energy to free an atom, which was checked by 24 elements' cohesive energies, without zero-point or spin–orbit terms. In r²SCAN those are a mean of 0.36 eV (6%) off, and the differences between elements 0.51 eV (25%), of which 94% have the right sign. The three thresholds meet the marks that were set beforehand, and those differences miss theirs, of 20%. Neither check has a surface of this sort, so it's unchecked.", "slab": "H₃₆N₆₀O₉Si₄₅, over 150 Å². The slab was cut from the bulk crystal, with five atomic planes. Its lowest layers are held at the bulk's places, and their cut bonds are capped with H. Its top was annealed with the learned potential PET-MAD-S 1.6, and r²SCAN+rVV10 then chose among several forms. The crystal's own narrow channels run straight through the slab, to its held back. Its lowest empty level lies at its back. A search found a rearranged form of the unmodified surface that r²SCAN+rVV10 puts 5.17 eV a cell lower, which wasn't used. Its lattice is r²SCAN+rVV10's, from our DFT code. Its free atoms were relaxed in r²SCAN in VASP, to a largest force of 0.03 eV/Å.", "threshold_in_r²SCAN": {"eV": 11.1, "between_eV": [10.87, 11.47], "found": "where the spare energy vanishes, by interpolation", "the_N_leaves_just_above_it_as": "NH", "ratio_to_the_frozen_removal_energy": 1.47}, "the_kicked_atoms": {"about": "In r²SCAN, before the kick. Bonds are judged by distance, up to 1.25 times the covalent radii's sum, but none is counted between a compound's cations, and only one for an H on a non-metal. Bader's charges scatter by about 0.1 e between like atoms.", "kicked_mass_Da": 15.0, "depth_of_the_N_under_the_highest_atom_Å": 1.35, "bonds_to_the_rest_Å": {"N–Si": [1.72, 1.73]}, "bonds_within_the_group_Å": {"N–H": [1.02]}, "Bader_charges_e": {"the_kicked_N": -2.0, "the_whole_group": -1.52, "mean_of_the_atoms_that_hold_it": {"Si": 3.09}}, "the_slab's_gap_on_these_k_points_eV": 5.01}, "frozen_removal_energy": {"about": "The energy to take the kicked atoms far away with every atom frozen, theirs and the slab's, as single points on the r²SCAN structure. The slab and the free atoms are each neutral, and each the lowest that a few starting spins led to. The other methods start from r²SCAN's electronic states, and only rVV10 has long-range dispersion. Nothing relaxes, so it's more than a desorption energy.", "eV": {"r²SCAN": 7.55, "r²SCAN+rVV10": 7.68, "PBEsol": 7.85, "RPBE": 6.78, "HSE06": 7.52}, "the_methods": "agree that it costs energy", "spread_eV": 1.06, "spread_%_of_r²SCAN's": 14.1, "moments_in_r²SCAN_μB": {"free NH": 2, "the slab that is left": 0.0}}, "trials_in_r²SCAN": [{"kick_eV": 10.87, "outcome": "NH comes clear, but would fall back", "after_fs": 305, "steps_calculated": 397, "highest_rise_of_the_group's_centre_Å": 4.61, "kinetic_energy_along_the_normal_eV": 0.0, "binding_that_remains_eV": 0.1, "spare_eV": -0.23, "gained_by_changes_of_spin_state_eV": 0.04, "drift_of_the_total_energy_%_of_the_kick": 9.8}, {"kick_eV": 11.47, "outcome": "NH leaves", "after_fs": 101, "steps_calculated": 126, "highest_rise_of_the_group's_centre_Å": 4.79, "kinetic_energy_along_the_normal_eV": 0.66, "binding_that_remains_eV": 0.08, "spare_eV": 0.47, "gained_by_changes_of_spin_state_eV": 0.06, "drift_of_the_total_energy_%_of_the_kick": 2.3}, {"kick_eV": 11.92, "outcome": "NH leaves", "after_fs": 76, "steps_calculated": 96, "highest_rise_of_the_group's_centre_Å": 4.53, "kinetic_energy_along_the_normal_eV": 1.38, "binding_that_remains_eV": 0.08, "spare_eV": 1.21, "gained_by_changes_of_spin_state_eV": 0.04, "drift_of_the_total_energy_%_of_the_kick": 1.4}], "the_slowest_flight_that_left": {"about": "In r²SCAN, after the kick of 11.47 eV. The rise, the kinetic energy and the pull are along the normal, for the centre of mass of the kicked atoms with any ligands that hung on them, less any that have broken away. Their moment is that within the PAW spheres, which hold only part of it.", "columns": ["fs", "rise_Å", "kinetic_energy_eV", "the_cell's_potential_energy_eV", "pull_back_eV_per_Å", "moment_μB"], "rows": [[4.56, 0.54, 9.52, 1.93, 5.79, 0.0], [9.79, 1.06, 6.35, 4.67, 5.79, 0.0], [16.07, 1.56, 3.98, 6.38, 3.82, 0.39], [22.98, 2.01, 2.55, 7.61, 2.61, 0.41], [33.28, 2.53, 1.61, 8.26, 1.35, 1.02], [45.3, 3.02, 1.09, 9.66, 0.67, 1.17], [59.51, 3.52, 0.85, 9.61, 0.31, 1.23], [74.95, 4.01, 0.73, 8.96, 0.15, 1.26], [91.82, 4.52, 0.68, 8.46, 0.07, 1.26]], "hardest_pull_eV_per_Å": 6.19, "at_a_rise_of_Å": 0.8, "as_NH_comes_clear": {"angle_from_the_normal_deg": 24, "kinetic_energy_of_its_sideways_motion_eV": 0.13, "kinetic_energy_of_its_rotation_and_vibration_eV": 0.01, "kinetic_energy_of_the_slab_eV": 2.84, "largest_move_of_an_atom_of_the_slab_Å": 1.01}}, "tests_of_the_method": {"The frozen removal energy in r²SCAN on a shifted 2×2 mesh": {"eV": 7.55, "difference_eV": 0.0, "difference_%": 0.0}}, "structure": {"about": "In Å, with atoms counted from 0.", "cell": [[13.158, 0.0, 0.0], [-6.579, 11.395, 0.0], [0.0, 0.0, 22.3]], "symbols": ["Si", "Si", "Si", "Si", "Si", "Si", "Si", "Si", "Si", "N", "N", "N", "N", "N", "N", "N", "N", "N", "N", "N", "N", "Si", "Si", "Si", "Si", "Si", "Si", "Si", "Si", "Si", "N", "N", "N", "N", "N", "N", "N", "N", "N", "N", "N", "N", "Si", "Si", "Si", "Si", "Si", "Si", "Si", "Si", "Si", "N", "N", "N", "N", "N", "N", "N", "N", "N", "N", "N", "N", "Si", "Si", "Si", "Si", "Si", "Si", "Si", "Si", "Si", "N", "N", "N", "N", "N", "N", "N", "N", "N", "N", "N", "N", "Si", "Si", "Si", "Si", "Si", "Si", "Si", "Si", "Si", "N", "N", "N", "N", "N", "N", "N", "N", "N", "N", "N", "N", "H", "H", "H", "H", "H", "H", "H", "H", "H", "H", "H", "H", "H", "H", "H", "H", "H", "H", "H", "H", "H", "H", "H", "H", "H", "H", "H", "O", "O", "O", "H", "H", "H", "O", "O", "O", "H", "H", "H", "O", "O", "O", "H", "H", "H"], "positions": [[1.52, 2.207, 3.197], [1.52, 9.804, 3.197], [8.099, 6.006, 3.197], [3.908, 4.011, 3.197], [10.487, 0.212, 3.197], [-2.672, 7.809, 3.197], [1.152, 5.177, 3.197], [7.731, 1.378, 3.197], [7.731, 8.975, 3.197], [2.193, 3.798, 3.197], [8.772, 0.0, 3.197], [-4.386, 7.597, 3.197], [-0.203, 9.989, 3.197], [6.376, 6.19, 3.197], [-0.203, 2.392, 3.197], [4.609, 2.426, 3.197], [4.609, 10.023, 3.197], [-1.97, 6.225, 3.197], [-4.406, 10.375, 3.197], [2.173, 6.577, 3.197], [8.752, 2.779, 3.197], [5.059, 1.591, 4.649], [5.059, 9.188, 4.649], [-1.52, 5.39, 4.649], [-3.908, 11.183, 4.649], [2.672, 7.384, 4.649], [9.251, 3.586, 4.649], [-1.152, 10.017, 4.649], [5.427, 6.218, 4.649], [-1.152, 2.42, 4.649], [4.386, 0.0, 4.649], [4.386, 7.597, 4.649], [-2.193, 3.798, 4.649], [0.203, 5.205, 4.649], [6.782, 1.406, 4.649], [6.782, 9.003, 4.649], [1.97, 1.372, 4.649], [1.97, 8.969, 4.649], [8.549, 5.171, 4.649], [4.406, 4.818, 4.649], [10.985, 1.02, 4.649], [-2.173, 8.617, 4.649], [1.505, 2.21, 6.096], [1.505, 9.806, 6.096], [8.083, 6.008, 6.096], [3.913, 3.997, 6.096], [10.493, 0.198, 6.096], [-2.666, 7.796, 6.096], [1.161, 5.189, 6.096], [7.74, 1.391, 6.096], [7.74, 8.988, 6.097], [2.193, 3.798, 6.119], [8.772, 0.0, 6.119], [-4.386, 7.597, 6.119], [-0.222, 9.993, 6.1], [6.357, 6.194, 6.1], [-0.222, 2.396, 6.101], [4.615, 2.409, 6.1], [4.615, 10.005, 6.1], [-1.964, 6.207, 6.1], [-4.394, 10.39, 6.101], [2.185, 6.591, 6.1], [8.764, 2.793, 6.1], [5.079, 1.588, 7.563], [5.079, 9.184, 7.564], [-1.5, 5.386, 7.564], [-3.914, 11.203, 7.564], [2.665, 7.404, 7.563], [9.243, 3.606, 7.563], [-1.165, 10.002, 7.563], [5.414, 6.203, 7.563], [-1.165, 2.405, 7.564], [4.386, 0.001, 7.667], [4.386, 7.597, 7.667], [-2.193, 3.799, 7.667], [0.22, 5.227, 7.549], [6.8, 1.429, 7.549], [6.8, 9.026, 7.549], [1.942, 1.377, 7.549], [1.942, 8.973, 7.549], [8.521, 5.175, 7.549], [4.416, 4.792, 7.549], [10.995, 0.994, 7.549], [-2.163, 8.591, 7.549], [1.536, 2.218, 9.015], [1.536, 9.814, 9.016], [8.115, 6.017, 9.015], [3.89, 4.021, 9.015], [10.469, 0.222, 9.015], [-2.689, 7.819, 9.016], [1.152, 5.158, 9.015], [7.732, 1.36, 9.015], [7.732, 8.957, 9.015], [2.193, 3.799, 9.142], [8.772, 0.0, 9.142], [-4.386, 7.598, 9.142], [-0.168, 10.012, 8.971], [6.411, 6.213, 8.97], [-0.168, 2.415, 8.971], [4.571, 2.446, 8.97], [4.571, 10.043, 8.971], [-2.007, 6.245, 8.971], [-4.404, 10.334, 8.971], [2.175, 6.535, 8.971], [8.754, 2.737, 8.971], [4.546, 1.866, 2.36], [4.546, 9.463, 2.36], [-2.033, 5.664, 2.36], [-3.89, 10.602, 2.359], [2.69, 6.803, 2.359], [9.268, 3.005, 2.359], [-0.657, 10.323, 2.36], [5.922, 6.525, 2.36], [-0.657, 2.727, 2.36], [1.971, 1.461, 2.0], [1.971, 9.058, 2.0], [8.55, 5.26, 2.0], [4.328, 4.775, 2.0], [10.907, 0.976, 2.0], [-2.251, 8.573, 2.0], [0.28, 5.159, 2.0], [6.859, 1.361, 2.0], [6.859, 8.958, 2.0], [4.103, 1.824, 9.635], [4.104, 9.421, 9.635], [-2.474, 5.623, 9.636], [-3.632, 10.24, 9.635], [2.948, 6.44, 9.634], [9.527, 2.643, 9.635], [-0.473, 10.729, 9.635], [6.107, 6.93, 9.635], [-0.473, 3.131, 9.635], [2.062, 1.391, 10.322], [2.061, 8.987, 10.322], [8.641, 5.19, 10.321], [1.872, 0.439, 10.256], [1.872, 8.035, 10.256], [8.452, 4.237, 10.257], [4.344, 4.89, 10.321], [10.923, 1.092, 10.321], [-2.236, 8.689, 10.322], [5.264, 5.203, 10.254], [11.843, 1.403, 10.255], [-1.316, 9.001, 10.256], [0.173, 5.116, 10.322], [6.751, 1.319, 10.32], [6.752, 8.915, 10.321], [-0.557, 5.757, 10.256], [6.02, 1.958, 10.25], [6.022, 9.555, 10.254]], "held_atoms": [0, 1, 2, 3, 4, 5, 6, 7, 8, 9, 10, 11, 12, 13, 14, 15, 16, 17, 18, 19, 20, 21, 22, 23, 24, 25, 26, 27, 28, 29, 30, 31, 32, 33, 34, 35, 36, 37, 38, 39, 40, 41, 105, 106, 107, 108, 109, 110, 111, 112, 113, 114, 115, 116, 117, 118, 119, 120, 121, 122], "kicked_atoms": [96, 129], "direction_of_the_kick": [0, 0, 1], "moves_of_over_0.2_Å_by_the_end_of_the_trial_at_11.47_eV": {"Si 69": [0.17, -0.04, 0.12], "N 96": [0.83, -0.6, 4.85], "H 127": [-0.27, 0.27, 0.2], "H 129": [1.66, -0.47, 3.89], "O 133": [-0.32, 0.17, 0.01], "H 136": [-0.74, 0.49, 0.48], "H 143": [0.11, 0.19, 0.26], "O 145": [-0.06, 0.23, 0.11], "H 147": [0.08, 0.01, 0.22]}}, "run_times": ["r²SCAN relaxation in VASP (150 atoms): 2,514 s on 32 vCPUs (AMD EPYC).", "single point in VASP (r²SCAN), 7 runs (148 to 150 atoms): 70 to 414 s each on 32 vCPUs (AMD EPYC, Intel Xeon).", "single points of a free atom or molecule in VASP, in several spin states (r²SCAN), 4 runs (2 atoms): 54 to 82 s each on 16 vCPUs (AMD EPYC, Intel Xeon).", "a leg of a r²SCAN trajectory in VASP, 12 runs (150 atoms): 2,702 to 5,210 s each on 32 vCPUs (AMD EPYC, Intel Xeon).", "single points in VASP (r²SCAN, r²SCAN+rVV10, PBEsol, RPBE), 2 runs (148 to 150 atoms): 112 to 125 s each on 32 vCPUs (AMD EPYC).", "single points of a free atom or molecule in VASP, in several spin states (r²SCAN, r²SCAN+rVV10, PBEsol, RPBE) (2 atoms): 102 s on 16 vCPUs (Intel Xeon).", "r²SCAN single point in VASP, with Bader's charges by critic2 (150 atoms): 269 s on 32 vCPUs (AMD EPYC).", "single points in VASP (r²SCAN, HSE06), 2 runs (148 to 150 atoms): 563 to 582 s each on 32 vCPUs (AMD EPYC).", "single points of a free atom or molecule in VASP, in several spin states (r²SCAN, HSE06) (2 atoms): 62 s on 16 vCPUs (AMD EPYC)."]}